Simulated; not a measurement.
{"formula": "K7BiO2", "space_group": "Cmmm", "property": "band gap", "method": {"name": "HSE06, without phonons or spin–orbit coupling, but for the values that name the coupling", "program": "dft", "known_error": "In our tests on 27 semiconductors to which it gave under 1 eV, HSE06 missed the measured gap by 0.2 eV on average."}, "notes": ["The change that spin–orbit coupling makes to the gap is from HSE06 made self-consistent with it.", "In our tests on 16 gaps under 4 eV, HSE06 with the coupling was 0.2 eV narrower than measured on average, and it can be 1 eV narrower in an ionic crystal.", "Coordinates of k are in the reciprocal axes of the conventional cell.", "The remaining notes are on the crystal's structure and ground state.", "The ground state's two gaps alone don't show whether spin–orbit coupling has inverted the bands."], "caution": "Some of these results are doubtful; see the notes after them.", "structure": {"cell": {"a": 8.225, "b": 13.677, "c": 5.428}, "sites": [["K", "2a", 0, 0, 0], ["K", "4j", 0, 0.2016, 0.5], ["K", "8p", 0.1847, 0.3556, 0], ["Bi", "2c", 0.5, 0, 0.5], ["O", "4i", 0, 0.1921, 0]], "relaxed_in": "r²SCAN+rVV10", "starting_structure": "a calculated one from the Alexandria database"}, "values": {"band_gap_eV": 0.27, "gap_type": "indirect, but nearly direct", "valence_top_at": "zone-boundary point k = (0, 1, 0)", "conduction_bottom_at": "Γ", "least_direct_gap_eV": 0.28, "least_direct_gap_at": "Γ", "band_gap_with_spin_orbit_eV": 0.0}, "ground_state": {"method": "r²SCAN+rVV10", "program": "dft", "energy_above_hull_meV_per_atom": 54, "band_gap_eV": 0.06, "band_gap_with_spin_orbit_eV": 0.05, "magnetic_order": "none"}, "notes_on_the_results": {"notes": ["With the coupling, any gap is under 0.05 eV."]}, "run_times": {"this_property": ["HSE06 single point with band energies, 9 runs (10 atoms): from 8 s (3×3×3 k-mesh, bands at 4 k-points) to 33 s (36 k-points, bands at 5 k-points) on 16 vCPUs, summing to 2.7 min.", "HSE06+SOC single point with band energies (10 atoms, 36 k-points, bands at 2 k-points): 3.3 min on 16 vCPUs (Intel Xeon).", "Together these used 97 vCPU-minutes."]}}